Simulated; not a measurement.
{"formula": "CaNi4Ir2", "space_group": "I4/mmm", "property": "band gap", "method": {"name": "HSE06, without phonons or spin–orbit coupling", "program": "dft", "known_error": "In our tests HSE06 closed several narrow gaps, of up to 0.3 eV, and an optical one of 0.75 eV. A zero can also be false where the real crystal has a lower symmetry."}, "caution": "The crystal's structure or ground state is in some doubt; see the notes after the results.", "values": {"band_gap_eV": 0.0}, "structure": {"cell": {"a": 6.167, "c": 5.057}, "sites": [["Ca", "2a", 0, 0, 0], ["Ni", "8h", 0.3069, 0.3069, 0], ["Ir", "4d", 0, 0.5, 0.25]], "relaxed_in": "r²SCAN", "starting_structure": "a calculated one from the Alexandria database"}, "ground_state": {"method": "r²SCAN", "program": "dft", "energy_above_hull_meV_per_atom": 102, "band_gap_eV": 0.0, "band_gap_with_spin_orbit_eV": 0.0, "magnetic_order": "antiferromagnetic", "kind_of_order_is_decided_in_this_method": false}, "notes_on_the_results": {"notes": ["The remaining notes are on the crystal's structure and ground state.", "The magnetic order is undecided, since the lowest states are too close to rank with confidence. Only some starts reach its moments, and DFT often gives such a metal moments that the real one lacks, so this one's may not be real.", "Spin–orbit coupling takes the ground state's largest spin moment from 0.33 to 0.23 μB."]}, "run_times": {"this_property": ["HSE06 single point with band energies (14 atoms, 108 k-points, bands at 13 k-points, spin-polarised): 1.7 min on 16 vCPUs (AMD EPYC).", "HSE06 single point (14 atoms, 108 k-points, spin-polarised): 72 s on 16 vCPUs (AMD EPYC).", "Together these used 47 vCPU-minutes."]}}